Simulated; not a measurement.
{"material": "amorphous Ta₂O₅ on InAs", "family": "amorphous insulators on silicon, germanium and other cubic channels", "design": {"channel": "InAs", "host": "Ta", "guest": null, "share": 0.2, "nitrogen": 0}, "what": "one periodic stack of amorphous Ta₂O₅ and InAs(001), with two interfaces", "formula": "In48Ta42As40O117", "method": "A stack is periodic, with two abrupt interfaces on InAs(001), and has no native oxide, interlayer, hydrogen or fixed charge. Both of the channel's faces end in In. The insulator has just enough extra anions to take the electrons of the faces' cut bonds. The insulator was melted and quenched between the faces by the learned potential PET-MAD, with every mass set to 25 u, under restraints that keep the channel whole, its back bonds free of anions, the anions apart and the film unpolarised. Then r²SCAN relaxed it for up to about eight steps at one k-point, with the channel's inner planes held, and lined up the two sides by the potentials at their atoms. The insulator's edges are medians over 6 cells of the glass alone, which PET-MAD quenched and r²SCAN relaxed. They are from PBE0 with 1/ε∞ of exact exchange, in one snapshot of PET-MAD's zero-point and 300 K vibrations. The channel's edges are HSE06's at r²SCAN's lattice, with the valence edge raised as spin–orbit coupling raises r²SCAN's. The code is our DFT code, but for the channel's lattice and spin–orbit shift and the glass's ε∞, which are VASP's.", "check_against_measurements": {"summary": "This method failed its check, against internal photoemission from one group on 12 channels and photoemission from seven groups on silicon. Between channels, a change in the insulator's conduction edge over the channel's valence edge was 0.68 eV off (root mean square), where 0.5 was allowed and predicting no change gives 0.70. A change of insulator was 0.69 eV off for electrons, against 0.64, and 0.87 for holes, against 0.92. Without silica, both were about twice as far off as predicting no change. Against internal photoemission, the conduction edges of insulators other than silica lay 0.5 eV too low on silicon, on average, and 0.5 eV too high on germanium. Barriers for holes were 0.7 eV too high on average, and Al₂O₃'s and HfO₂'s on silicon 0.9 to 2.3 eV too high. Nine of the alloy channels weren't compared, SiGe among them. The channel's gap, which the barrier for electrons subtracts, is unchecked, as are the density, the permittivity and the bonds.", "properties": {}}, "caveats": ["The potential feels no long-range field, and it sets where the ions near the interface end up, and so the interface's dipole. Melting eight pairs again in r²SCAN moved their mean barriers by up to 0.7 eV, and the standard errors leave that out.", "A stack has a gap if r²SCAN gives it over 0.3 eV at its one k-point. The others are averaged in, and the mean is unsound if they are the majority.", "By our own rule, a cell is partly crystallised if its cations' strongest Bragg peak is over half a perfect crystal's. Glassy ones have 0.15 to 0.4 of it, and some lie between.", "The hybrid's gaps of these glasses can miss those of real films by about 2 eV either way. Silica's is 9.9 eV against a measured 8.9 (Afanas'ev and Stesmans, 2000)."], "this_stack": {"electron_barrier_ev": 2.164, "hole_barrier_ev": 3.279, "r2scan_gap_at_one_k_point_ev": 1.366}, "mean_of_all_stacks": {"electron_barrier_ev": 2.494, "hole_barrier_ev": 2.949, "percent_with_a_gap": 100.0}, "partly_crystallised": false, "strongest_bragg_peak_of_the_cations": 0.224, "mean_atom_of_the_channel_faces": {"bonds_to_insulator_anions": 2.625, "bonds_to_insulator_cations": 0.062, "bonds_along_the_face": 0.0, "share_with_under_four_bonds": 0.0}, "largest_force_left_ev_angstrom": 0.057, "quench_ps": 14.1, "structure_from_learned_potential": {"lattice_angstrom": [[12.219, 0.0, 0.0], [0.0, 12.219, 0.0], [0.0, 0.0, 34.917]], "sites_fractional": [["In", 0.0213, 0.0073, 0.4439], ["In", 0.2367, 0.2226, 0.4297], ["In", 0.0196, 0.494, 0.4252], ["In", 0.2711, 0.7948, 0.437], ["In", 0.5034, 0.9857, 0.4516], ["In", 0.7745, 0.2672, 0.4265], ["In", 0.5102, 0.5324, 0.4288], ["In", 0.7736, 0.8046, 0.4404], ["As", 0.1404, 0.3681, 0.3849], ["As", 0.3927, 0.1168, 0.3968], ["As", 0.127, 0.8891, 0.3928], ["As", 0.3706, 0.6483, 0.3909], ["As", 0.629, 0.3882, 0.3922], ["As", 0.8932, 0.1243, 0.3911], ["As", 0.6272, 0.8902, 0.3954], ["As", 0.8824, 0.6429, 0.3977], ["In", 0.0014, 0.2508, 0.3463], ["In", 0.258, 0.008, 0.3498], ["In", 0.0056, 0.7562, 0.35], ["In", 0.261, 0.5111, 0.3479], ["In", 0.5013, 0.2529, 0.3507], ["In", 0.7558, 0.0073, 0.35], ["In", 0.5088, 0.7603, 0.3495], ["In", 0.7608, 0.5134, 0.3504], ["As", 0.125, 0.125, 0.3062], ["As", 0.375, 0.375, 0.3062], ["As", 0.125, 0.625, 0.3062], ["As", 0.375, 0.875, 0.3062], ["As", 0.625, 0.125, 0.3062], ["As", 0.875, 0.375, 0.3062], ["As", 0.625, 0.625, 0.3062], ["As", 0.875, 0.875, 0.3062], ["In", 0.0, 0.0, 0.2625], ["In", 0.25, 0.25, 0.2625], ["In", 0.0, 0.5, 0.2625], ["In", 0.25, 0.75, 0.2625], ["In", 0.5, 0.0, 0.2625], ["In", 0.75, 0.25, 0.2625], ["In", 0.5, 0.5, 0.2625], ["In", 0.75, 0.75, 0.2625], ["As", 0.125, 0.375, 0.2187], ["As", 0.375, 0.125, 0.2187], ["As", 0.125, 0.875, 0.2187], ["As", 0.375, 0.625, 0.2187], ["As", 0.625, 0.375, 0.2187], ["As", 0.875, 0.125, 0.2187], ["As", 0.625, 0.875, 0.2187], ["As", 0.875, 0.625, 0.2187], ["In", 0.0, 0.25, 0.175], ["In", 0.25, 0.0, 0.175], ["In", 0.0, 0.75, 0.175], ["In", 0.25, 0.5, 0.175], ["In", 0.5, 0.25, 0.175], ["In", 0.75, 0.0, 0.175], ["In", 0.5, 0.75, 0.175], ["In", 0.75, 0.5, 0.175], ["As", 0.125, 0.125, 0.1312], ["As", 0.375, 0.375, 0.1312], ["As", 0.125, 0.625, 0.1312], ["As", 0.375, 0.875, 0.1312], ["As", 0.625, 0.125, 0.1312], ["As", 0.875, 0.375, 0.1312], ["As", 0.625, 0.625, 0.1312], ["As", 0.875, 0.875, 0.1312], ["In", 0.9943, 0.0, 0.0855], ["In", 0.2374, 0.2663, 0.0887], ["In", 0.0009, 0.4973, 0.088], ["In", 0.2363, 0.7632, 0.0881], ["In", 0.4987, 0.0007, 0.0875], ["In", 0.7509, 0.252, 0.0879], ["In", 0.4948, 0.5022, 0.0882], ["In", 0.734, 0.7689, 0.0893], ["As", 0.1265, 0.3866, 0.0387], ["As", 0.3541, 0.1275, 0.0496], ["As", 0.0997, 0.8617, 0.0397], ["As", 0.3637, 0.6334, 0.0475], ["As", 0.6113, 0.3657, 0.0459], ["As", 0.8681, 0.1287, 0.0404], ["As", 0.6233, 0.8884, 0.0413], ["As", 0.8519, 0.621, 0.0546], ["In", 0.0175, 0.2331, 0.9996], ["In", 0.2296, 0.0037, 0.0064], ["In", 0.9652, 0.6933, 0.9981], ["In", 0.2395, 0.54, 0.9963], ["In", 0.4943, 0.2184, 0.0056], ["In", 0.7189, 0.0468, 0.9898], ["In", 0.466, 0.7709, 0.0034], ["In", 0.7177, 0.514, 0.0063], ["O", 0.9423, 0.757, 0.6156], ["O", 0.1489, 0.2996, 0.828], ["O", 0.2072, 0.4546, 0.8789], ["Ta", 0.396, 0.0751, 0.5413], ["O", 0.3126, 0.9473, 0.5497], ["Ta", 0.4557, 0.4788, 0.7065], ["O", 0.0762, 0.616, 0.8497], ["O", 0.1595, 0.7341, 0.4782], ["O", 0.3713, 0.9151, 0.9865], ["Ta", 0.072, 0.6671, 0.9139], ["Ta", 0.6422, 0.9135, 0.5434], ["O", 0.9697, 0.319, 0.6646], ["O", 0.1212, 0.4933, 0.6502], ["Ta", 0.586, 0.5073, 0.7841], ["O", 0.7696, 0.0156, 0.544], ["Ta", 0.3415, 0.7957, 0.7921], ["O", 0.4964, 0.5793, 0.7471], ["O", 0.3304, 0.0803, 0.9375], ["O", 0.8885, 0.3868, 0.4505], ["O", 0.5273, 0.9978, 0.5611], ["O", 0.1034, 0.1537, 0.4586], ["O", 0.7245, 0.1867, 0.9496], ["O", 0.0234, 0.5012, 0.7241], ["O", 0.87, 0.5507, 0.9734], ["O", 0.9574, 0.4224, 0.8446], ["O", 0.3836, 0.702, 0.9537], ["O", 0.0752, 0.9275, 0.7376], ["O", 0.0017, 0.3401, 0.5139], ["O", 0.0782, 0.7048, 0.5573], ["Ta", 0.6592, 0.6444, 0.5111], ["Ta", 0.8811, 0.445, 0.9346], ["O", 0.9363, 0.6013, 0.7884], ["O", 0.0977, 0.9415, 0.4948], ["O", 0.8671, 0.372, 0.7813], ["O", 0.5496, 0.3815, 0.7478], ["Ta", 0.0975, 0.9615, 0.7893], ["Ta", 0.9557, 0.7068, 0.8297], ["O", 0.0031, 0.835, 0.8088], ["O", 0.7301, 0.5427, 0.7631], ["O", 0.5588, 0.0225, 0.9015], ["O", 0.9939, 0.5268, 0.9107], ["O", 0.2977, 0.4824, 0.724], ["Ta", 0.0943, 0.7781, 0.6069], ["O", 0.7162, 0.1702, 0.471], ["O", 0.1791, 0.0914, 0.7864], ["Ta", 0.1603, 0.991, 0.5384], ["O", 0.977, 0.9542, 0.8939], ["O", 0.7246, 0.6344, 0.9021], ["O", 0.9527, 0.3301, 0.9557], ["O", 0.7942, 0.0497, 0.878], ["O", 0.6743, 0.39, 0.8198], ["O", 0.2438, 0.1176, 0.5198], ["O", 0.5284, 0.2187, 0.7967], ["O", 0.0956, 0.706, 0.7465], ["O", 0.255, 0.2903, 0.9199], ["Ta", 0.4503, 0.9783, 0.9436], ["O", 0.2083, 0.7206, 0.901], ["Ta", 0.2566, 0.5661, 0.6457], ["Ta", 0.9802, 0.4589, 0.6699], ["O", 0.2178, 0.8779, 0.8062], ["O", 0.8595, 0.9503, 0.4597], ["O", 0.1116, 0.6184, 0.9664], ["O", 0.4565, 0.1001, 0.4946], ["Ta", 0.1564, 0.8066, 0.712], ["O", 0.7524, 0.5232, 0.4896], ["O", 0.6465, 0.9548, 0.4902], ["O", 0.7785, 0.632, 0.561], ["O", 0.4744, 0.4398, 0.8149], ["Ta", 0.8206, 0.3484, 0.8372], ["O", 0.4223, 0.3237, 0.6981], ["Ta", 0.8807, 0.8669, 0.9256], ["Ta", 0.3494, 0.4309, 0.9055], ["O", 0.631, 0.2405, 0.8744], ["O", 0.3792, 0.7558, 0.84], ["O", 0.0405, 0.1699, 0.9002], ["O", 0.2134, 0.305, 0.4834], ["O", 0.5698, 0.2856, 0.5592], ["O", 0.6159, 0.8475, 0.841], ["Ta", 0.1889, 0.5722, 0.7456], ["O", 0.3831, 0.8804, 0.4645], ["O", 0.0065, 0.7846, 0.9482], ["O", 0.8453, 0.9788, 0.9573], ["O", 0.7389, 0.8494, 0.8976], ["O", 0.5202, 0.2877, 0.9537], ["O", 0.7067, 0.6602, 0.6421], ["Ta", 0.4993, 0.0378, 0.7888], ["O", 0.3816, 0.455, 0.4576], ["O", 0.7986, 0.7656, 0.9624], ["Ta", 0.6584, 0.7274, 0.9424], ["O", 0.6014, 0.4924, 0.684], ["O", 0.9982, 0.0445, 0.8215], ["O", 0.9692, 0.5658, 0.5044], ["Ta", 0.0861, 0.215, 0.5118], ["Ta", 0.6626, 0.7079, 0.8575], ["O", 0.5927, 0.6193, 0.8224], ["Ta", 0.8768, 0.4991, 0.7545], ["Ta", 0.4518, 0.254, 0.7466], ["Ta", 0.8008, 0.0622, 0.4939], ["O", 0.1486, 0.4887, 0.7894], ["O", 0.6279, 0.0422, 0.8191], ["O", 0.2195, 0.1094, 0.8672], ["O", 0.795, 0.3816, 0.8905], ["Ta", 0.1134, 0.631, 0.5113], ["O", 0.7936, 0.3636, 0.5395], ["O", 0.4979, 0.3927, 0.8921], ["O", 0.465, 0.8889, 0.7787], ["O", 0.374, 0.2684, 0.8496], ["O", 0.3002, 0.4351, 0.6146], ["O", 0.2231, 0.6803, 0.6132], ["O", 0.932, 0.1371, 0.497], ["Ta", 0.3038, 0.3255, 0.5767], ["O", 0.7308, 0.8466, 0.5873], ["O", 0.5682, 0.8528, 0.9555], ["O", 0.4046, 0.5637, 0.6643], ["O", 0.5683, 0.6375, 0.4692], ["O", 0.2111, 0.6511, 0.692], ["O", 0.8819, 0.5309, 0.6339], ["O", 0.293, 0.6569, 0.7733], ["Ta", 0.3751, 0.7252, 0.9021], ["O", 0.3693, 0.1853, 0.5809], ["Ta", 0.6586, 0.3967, 0.5641], ["Ta", 0.2744, 0.4436, 0.4926], ["O", 0.3361, 0.4652, 0.9557], ["Ta", 0.6497, 0.2962, 0.927], ["O", 0.5882, 0.7695, 0.5372], ["O", 0.1154, 0.9104, 0.5843], ["O", 0.1469, 0.5146, 0.4678], ["Ta", 0.8763, 0.4415, 0.5013], ["O", 0.3217, 0.2582, 0.7721], ["O", 0.3753, 0.5717, 0.8874], ["O", 0.4856, 0.1026, 0.7383], ["O", 0.2389, 0.5587, 0.5302], ["O", 0.0632, 0.1069, 0.5513], ["O", 0.1359, 0.1257, 0.9712], ["O", 0.9504, 0.7409, 0.8848], ["O", 0.2878, 0.8428, 0.7318], ["O", 0.3675, 0.3875, 0.5345], ["O", 0.5435, 0.7183, 0.8978], ["Ta", 0.9461, 0.089, 0.8689], ["Ta", 0.7306, 0.5121, 0.6565], ["O", 0.8268, 0.4754, 0.7], ["O", 0.1689, 0.2993, 0.5579], ["O", 0.6897, 0.4157, 0.6179], ["Ta", 0.6623, 0.9773, 0.8677], ["Ta", 0.7961, 0.7188, 0.6019], ["O", 0.8637, 0.208, 0.8406], ["Ta", 0.1988, 0.1556, 0.9194], ["O", 0.6134, 0.6346, 0.9812], ["Ta", 0.5234, 0.3143, 0.8424], ["O", 0.5935, 0.5206, 0.543], ["O", 0.8014, 0.7152, 0.8316], ["O", 0.3891, 0.8831, 0.9064], ["O", 0.7213, 0.418, 0.9538], ["Ta", 0.1075, 0.4518, 0.8395], ["O", 0.5471, 0.0674, 0.979], ["O", 0.1193, 0.8281, 0.6589], ["Ta", 0.2568, 0.1903, 0.8217], ["O", 0.3791, 0.0688, 0.8158], ["O", 0.7668, 0.7443, 0.4938]]}, "structure_after_r2scan": {"lattice_angstrom": [[12.219, 0.0, 0.0], [0.0, 12.219, 0.0], [0.0, 0.0, 34.917]], "sites_fractional": [["In", 0.0046, 0.0072, 0.4498], ["In", 0.2285, 0.2075, 0.4281], ["In", 0.0139, 0.4713, 0.4277], ["In", 0.2556, 0.7886, 0.4395], ["In", 0.4975, 0.9631, 0.4512], ["In", 0.7631, 0.2498, 0.4288], ["In", 0.5073, 0.5302, 0.4264], ["In", 0.7727, 0.7772, 0.4373], ["As", 0.1385, 0.3587, 0.3843], ["As", 0.3907, 0.1058, 0.3973], ["As", 0.1171, 0.8914, 0.3958], ["As", 0.3653, 0.6494, 0.3913], ["As", 0.6265, 0.3801, 0.3932], ["As", 0.889, 0.1176, 0.392], ["As", 0.6246, 0.877, 0.3954], ["As", 0.8859, 0.6258, 0.3975], ["In", 0.995, 0.2449, 0.3464], ["In", 0.2527, 0.0017, 0.3505], ["In", 0.005, 0.7541, 0.3511], ["In", 0.2586, 0.508, 0.3488], ["In", 0.496, 0.2469, 0.3513], ["In", 0.7511, 0.0017, 0.3507], ["In", 0.5043, 0.7566, 0.3489], ["In", 0.756, 0.5056, 0.3505], ["As", 0.125, 0.125, 0.3062], ["As", 0.375, 0.375, 0.3062], ["As", 0.125, 0.625, 0.3062], ["As", 0.375, 0.875, 0.3062], ["As", 0.625, 0.125, 0.3062], ["As", 0.875, 0.375, 0.3062], ["As", 0.625, 0.625, 0.3062], ["As", 0.875, 0.875, 0.3062], ["In", 0.0, 0.0, 0.2625], ["In", 0.25, 0.25, 0.2625], ["In", 0.0, 0.5, 0.2625], ["In", 0.25, 0.75, 0.2625], ["In", 0.5, 0.0, 0.2625], ["In", 0.75, 0.25, 0.2625], ["In", 0.5, 0.5, 0.2625], ["In", 0.75, 0.75, 0.2625], ["As", 0.125, 0.375, 0.2187], ["As", 0.375, 0.125, 0.2187], ["As", 0.125, 0.875, 0.2187], ["As", 0.375, 0.625, 0.2187], ["As", 0.625, 0.375, 0.2187], ["As", 0.875, 0.125, 0.2187], ["As", 0.625, 0.875, 0.2187], ["As", 0.875, 0.625, 0.2187], ["In", 0.0, 0.25, 0.175], ["In", 0.25, 0.0, 0.175], ["In", 0.0, 0.75, 0.175], ["In", 0.25, 0.5, 0.175], ["In", 0.5, 0.25, 0.175], ["In", 0.75, 0.0, 0.175], ["In", 0.5, 0.75, 0.175], ["In", 0.75, 0.5, 0.175], ["As", 0.125, 0.125, 0.1312], ["As", 0.375, 0.375, 0.1312], ["As", 0.125, 0.625, 0.1312], ["As", 0.375, 0.875, 0.1312], ["As", 0.625, 0.125, 0.1312], ["As", 0.875, 0.375, 0.1312], ["As", 0.625, 0.625, 0.1312], ["As", 0.875, 0.875, 0.1312], ["In", 0.9995, 0.9953, 0.0849], ["In", 0.2397, 0.2631, 0.0873], ["In", 0.0107, 0.4881, 0.087], ["In", 0.2384, 0.7596, 0.0877], ["In", 0.5032, 0.9965, 0.088], ["In", 0.7578, 0.2448, 0.0876], ["In", 0.5029, 0.4929, 0.0885], ["In", 0.742, 0.7622, 0.0892], ["As", 0.1422, 0.3893, 0.0358], ["As", 0.3566, 0.117, 0.0495], ["As", 0.1003, 0.8513, 0.0384], ["As", 0.3691, 0.6241, 0.0498], ["As", 0.6111, 0.3495, 0.0457], ["As", 0.8774, 0.1249, 0.0392], ["As", 0.6304, 0.8839, 0.0422], ["As", 0.8582, 0.6111, 0.0556], ["In", 0.0324, 0.2311, 0.9996], ["In", 0.2388, 0.9867, 0.0067], ["In", 0.9645, 0.6735, 0.9961], ["In", 0.2727, 0.5574, 0.988], ["In", 0.4947, 0.2018, 0.0037], ["In", 0.7262, 0.0345, 0.9918], ["In", 0.4801, 0.7557, 0.0068], ["In", 0.7274, 0.4924, 0.0091], ["O", 0.9525, 0.7297, 0.6186], ["O", 0.1712, 0.2703, 0.8283], ["O", 0.224, 0.4262, 0.8807], ["Ta", 0.3885, 0.0332, 0.5404], ["O", 0.2933, 0.9102, 0.5505], ["Ta", 0.4781, 0.4462, 0.7064], ["O", 0.0831, 0.5864, 0.8514], ["O", 0.1426, 0.7051, 0.4755], ["O", 0.3808, 0.8932, 0.9872], ["Ta", 0.0796, 0.6511, 0.9125], ["Ta", 0.6371, 0.8838, 0.5455], ["O", 0.9909, 0.2721, 0.6708], ["O", 0.1493, 0.4421, 0.6528], ["Ta", 0.6056, 0.4723, 0.7845], ["O", 0.7553, 0.9922, 0.5432], ["Ta", 0.3599, 0.7627, 0.7923], ["O", 0.5215, 0.5477, 0.747], ["O", 0.3392, 0.0499, 0.937], ["O", 0.8912, 0.3592, 0.4551], ["O", 0.5153, 0.9552, 0.5637], ["O", 0.1024, 0.1482, 0.4641], ["O", 0.7243, 0.1685, 0.9505], ["O", 0.0466, 0.461, 0.7265], ["O", 0.8754, 0.5239, 0.9763], ["O", 0.9759, 0.3787, 0.8502], ["O", 0.3798, 0.6721, 0.9554], ["O", 0.0975, 0.8932, 0.737], ["O", 0.0062, 0.3101, 0.5216], ["O", 0.0872, 0.6839, 0.5579], ["Ta", 0.6723, 0.6205, 0.5118], ["Ta", 0.8818, 0.4279, 0.9342], ["O", 0.9527, 0.5648, 0.7897], ["O", 0.0841, 0.9166, 0.4963], ["O", 0.891, 0.3332, 0.7849], ["O", 0.567, 0.3474, 0.7482], ["Ta", 0.1158, 0.9268, 0.7889], ["Ta", 0.9682, 0.6789, 0.8292], ["O", 0.0135, 0.8032, 0.8047], ["O", 0.7513, 0.5026, 0.7648], ["O", 0.5765, 0.987, 0.9017], ["O", 0.9884, 0.52, 0.9115], ["O", 0.3238, 0.4491, 0.7278], ["Ta", 0.1018, 0.7528, 0.6073], ["O", 0.6921, 0.1408, 0.4677], ["O", 0.1959, 0.0581, 0.7863], ["Ta", 0.1472, 0.9659, 0.5396], ["O", 0.0128, 0.9421, 0.9046], ["O", 0.7353, 0.5999, 0.9054], ["O", 0.9587, 0.3138, 0.9532], ["O", 0.8273, 0.9799, 0.8789], ["O", 0.6924, 0.351, 0.819], ["O", 0.2438, 0.0833, 0.5188], ["O", 0.547, 0.1816, 0.7955], ["O", 0.1159, 0.6706, 0.747], ["O", 0.2765, 0.2624, 0.9195], ["Ta", 0.4621, 0.9531, 0.9444], ["O", 0.2214, 0.6952, 0.8994], ["Ta", 0.2727, 0.5302, 0.6444], ["Ta", 0.006, 0.4122, 0.6729], ["O", 0.234, 0.8439, 0.8065], ["O", 0.8433, 0.9244, 0.456], ["O", 0.1218, 0.6032, 0.964], ["O", 0.4602, 0.0712, 0.4968], ["Ta", 0.1771, 0.7704, 0.7121], ["O", 0.7585, 0.4939, 0.495], ["O", 0.6334, 0.916, 0.4916], ["O", 0.7907, 0.6198, 0.5635], ["O", 0.4914, 0.4045, 0.8142], ["Ta", 0.8358, 0.3101, 0.8397], ["O", 0.4425, 0.2921, 0.6972], ["Ta", 0.8869, 0.854, 0.9238], ["Ta", 0.3703, 0.4005, 0.9071], ["O", 0.6451, 0.2066, 0.8747], ["O", 0.3925, 0.724, 0.841], ["O", 0.059, 0.156, 0.8985], ["O", 0.2388, 0.2837, 0.4824], ["O", 0.5288, 0.2945, 0.5773], ["O", 0.6252, 0.8108, 0.8425], ["Ta", 0.2099, 0.5366, 0.7469], ["O", 0.3722, 0.8665, 0.4683], ["O", 0.0104, 0.7643, 0.9469], ["O", 0.8444, 0.9569, 0.9576], ["O", 0.7423, 0.8109, 0.8992], ["O", 0.5194, 0.2693, 0.9515], ["O", 0.7375, 0.6319, 0.6468], ["Ta", 0.5172, 0.005, 0.7883], ["O", 0.3745, 0.4525, 0.4519], ["O", 0.8116, 0.7449, 0.9619], ["Ta", 0.6695, 0.702, 0.9443], ["O", 0.6248, 0.4589, 0.6838], ["O", 0.0224, 0.0088, 0.8247], ["O", 0.969, 0.5298, 0.512], ["Ta", 0.1187, 0.2073, 0.5172], ["Ta", 0.6753, 0.6716, 0.8602], ["O", 0.6108, 0.5798, 0.8246], ["Ta", 0.8989, 0.4589, 0.7569], ["Ta", 0.4688, 0.219, 0.7454], ["Ta", 0.7763, 0.0305, 0.4908], ["O", 0.1657, 0.4617, 0.7923], ["O", 0.6471, 0.0058, 0.8189], ["O", 0.2341, 0.0789, 0.8671], ["O", 0.7967, 0.3583, 0.8902], ["Ta", 0.1116, 0.604, 0.5115], ["O", 0.7749, 0.3231, 0.5396], ["O", 0.5204, 0.3663, 0.89], ["O", 0.4842, 0.8541, 0.7793], ["O", 0.3938, 0.2308, 0.8494], ["O", 0.3292, 0.4118, 0.6103], ["O", 0.2271, 0.6447, 0.6141], ["O", 0.9077, 0.0994, 0.4923], ["Ta", 0.3615, 0.3072, 0.5726], ["O", 0.7306, 0.831, 0.5919], ["O", 0.575, 0.8254, 0.9573], ["O", 0.4196, 0.5296, 0.6652], ["O", 0.5742, 0.6096, 0.4723], ["O", 0.228, 0.6116, 0.6925], ["O", 0.9094, 0.4814, 0.6364], ["O", 0.3137, 0.6228, 0.7745], ["Ta", 0.3842, 0.6985, 0.9022], ["O", 0.3766, 0.1488, 0.5762], ["Ta", 0.6546, 0.3732, 0.5691], ["Ta", 0.2842, 0.4286, 0.4912], ["O", 0.3541, 0.4369, 0.9569], ["Ta", 0.6534, 0.2778, 0.9261], ["O", 0.5975, 0.7348, 0.5418], ["O", 0.1014, 0.8912, 0.5871], ["O", 0.1389, 0.4815, 0.471], ["Ta", 0.8795, 0.4039, 0.5064], ["O", 0.3407, 0.2237, 0.7716], ["O", 0.3909, 0.542, 0.8896], ["O", 0.5012, 0.0671, 0.7376], ["O", 0.2455, 0.5443, 0.5281], ["O", 0.0648, 0.096, 0.5504], ["O", 0.1478, 0.1135, 0.9713], ["O", 0.968, 0.7367, 0.8813], ["O", 0.3088, 0.8045, 0.7323], ["O", 0.3954, 0.3817, 0.5279], ["O", 0.5539, 0.6854, 0.9003], ["Ta", 0.9713, 0.0562, 0.8714], ["Ta", 0.7588, 0.4832, 0.6586], ["O", 0.8507, 0.4402, 0.7024], ["O", 0.215, 0.2846, 0.5539], ["O", 0.7149, 0.3929, 0.618], ["Ta", 0.677, 0.9395, 0.8673], ["Ta", 0.804, 0.7061, 0.6041], ["O", 0.87, 0.1673, 0.847], ["Ta", 0.2111, 0.1318, 0.9197], ["O", 0.6246, 0.6165, 0.985], ["Ta", 0.5405, 0.2786, 0.8414], ["O", 0.6092, 0.5029, 0.5509], ["O", 0.814, 0.6778, 0.8336], ["O", 0.4021, 0.8527, 0.9071], ["O", 0.7242, 0.3977, 0.9539], ["Ta", 0.124, 0.4187, 0.8417], ["O", 0.5513, 0.0488, 0.9779], ["O", 0.1398, 0.7945, 0.6596], ["Ta", 0.2738, 0.1552, 0.8219], ["O", 0.3971, 0.0337, 0.8158], ["O", 0.7721, 0.7202, 0.4924]]}, "definitions": "The barrier for holes is the channel's valence edge less the insulator's, and that for electrons is the insulator's conduction edge less the channel's. By our own rule, the glass's valence edge passes over one filled level for every 20 anions, which in oxides usually puts it 0.2 to 0.7 eV under the highest, and with nitrogen can put it further. Its conduction edge passes over up to as many empty levels that are spread over fewer than ten atoms.", "run_times": ["r²SCAN and HSE06 on the channel's crystal in our DFT code (8 atoms): 52 s on 16 vCPUs (AMD EPYC).", "melt, quench and vibrations of the glass with PET-MAD, 6 runs (98 atoms): 900 to 1,981 s each on 4 vCPUs (AMD EPYC, Intel Xeon).", "r²SCAN relaxation of the glass in our DFT code, 6 runs (98 atoms): 135 to 507 s each on 16 vCPUs (AMD EPYC, Intel Xeon).", "levels of the glass in our DFT code, once with HSE06 and twice with dielectric-dependent PBE0, 6 runs (98 atoms): 205 to 414 s each on 16 vCPUs (AMD EPYC).", "melt and quench of the insulator on the channel with PET-MAD, 10 runs (247 atoms): 694 to 2,693 s each on 16 vCPUs (AMD EPYC, Intel Xeon).", "r²SCAN relaxation of the stack in our DFT code, 10 runs (247 atoms): 261 to 708 s each on 16 vCPUs (AMD EPYC, Intel Xeon)."]}